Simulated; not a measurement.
{"formula": "C12H10Cl2CsN2O4", "space_group": "P-1", "property": "electric field gradients and quadrupole couplings", "method": {"name": "r²SCAN+rVV10", "program": "dft", "known_error": "In our tests on 74 crystals, 83 quadrupole couplings of various elements lay typically 10% from the measured ones, and within 25% four times in five, though small ones can be far off."}, "notes": ["The gradients are for atoms at rest. Vzz is the tensor's principal value of largest size. A coupling is the size of eQVzz/h, for the isotope's tabulated quadrupole moment Q (Stone, IAEA, INDC(NDS)-0833, 2021). A site's number counts its element's sites in the structure's order.", "Our tests had no ²H, and no ¹⁴N in a molecule. Where water or a CH₃, NH₃ or NH₄ group turns, a measured coupling is an average, and can be far smaller."], "caution": "Some of these results are doubtful; see the notes after them.", "values": {"sites": {"Cs": {"Vzz_1e21_V_per_m2": 4.12, "asymmetry": 0.67, "isotope": "133Cs", "quadrupole_coupling_size_MHz": 0.341, "highest_NQR_line_MHz": 0.07}, "C1": {"Vzz_1e21_V_per_m2": 2.59, "asymmetry": 0.19}, "C2": {"Vzz_1e21_V_per_m2": 0.71, "asymmetry": 0.21}, "C3": {"Vzz_1e21_V_per_m2": -2.8, "asymmetry": 0.84}, "C4": {"Vzz_1e21_V_per_m2": -1.51, "asymmetry": 0.07}, "C5": {"Vzz_1e21_V_per_m2": -2.59, "asymmetry": 0.94}, "C6": {"Vzz_1e21_V_per_m2": -3.35, "asymmetry": 0.13}, "C7": {"Vzz_1e21_V_per_m2": -1.37, "asymmetry": 0.09}, "C8": {"Vzz_1e21_V_per_m2": 0.61, "asymmetry": 0.99}, "C9": {"Vzz_1e21_V_per_m2": 3.04, "asymmetry": 0.04}, "C10": {"Vzz_1e21_V_per_m2": -3.41, "asymmetry": 0.06}, "C11": {"Vzz_1e21_V_per_m2": 0.59, "asymmetry": 0.69}, "C12": {"Vzz_1e21_V_per_m2": 5.94, "asymmetry": 0.23}, "O1": {"Vzz_1e21_V_per_m2": -14.4, "asymmetry": 0.83, "isotope": "17O", "quadrupole_coupling_size_MHz": 8.89, "highest_NQR_line_MHz": 2.41}, "O2": {"Vzz_1e21_V_per_m2": -15.9, "asymmetry": 0.15, "isotope": "17O", "quadrupole_coupling_size_MHz": 9.82, "highest_NQR_line_MHz": 2.93}, "O3": {"Vzz_1e21_V_per_m2": -15.9, "asymmetry": 0.17, "isotope": "17O", "quadrupole_coupling_size_MHz": 9.86, "highest_NQR_line_MHz": 2.94}, "O4": {"Vzz_1e21_V_per_m2": -17.0, "asymmetry": 0.21, "isotope": "17O", "quadrupole_coupling_size_MHz": 10.5, "highest_NQR_line_MHz": 3.13}, "N1": {"Vzz_1e21_V_per_m2": -8.19, "asymmetry": 0.1, "isotope": "14N", "quadrupole_coupling_size_MHz": 4.05, "highest_NQR_line_MHz": 3.14}, "N2": {"Vzz_1e21_V_per_m2": -8.08, "asymmetry": 0.15, "isotope": "14N", "quadrupole_coupling_size_MHz": 3.99, "highest_NQR_line_MHz": 3.15}, "H1": {"Vzz_1e21_V_per_m2": 2.8, "asymmetry": 0.02, "isotope": "2H", "quadrupole_coupling_size_MHz": 0.194, "highest_NQR_line_MHz": 0.146}, "H2": {"Vzz_1e21_V_per_m2": 2.81, "asymmetry": 0.01, "isotope": "2H", "quadrupole_coupling_size_MHz": 0.194, "highest_NQR_line_MHz": 0.147}, "H3": {"Vzz_1e21_V_per_m2": 2.76, "asymmetry": 0.02, "isotope": "2H", "quadrupole_coupling_size_MHz": 0.191, "highest_NQR_line_MHz": 0.144}, "H4": {"Vzz_1e21_V_per_m2": 2.74, "asymmetry": 0.03, "isotope": "2H", "quadrupole_coupling_size_MHz": 0.19, "highest_NQR_line_MHz": 0.144}, "H5": {"Vzz_1e21_V_per_m2": 4.1, "asymmetry": 0.11, "isotope": "2H", "quadrupole_coupling_size_MHz": 0.283, "highest_NQR_line_MHz": 0.22}, "H6": {"Vzz_1e21_V_per_m2": 3.65, "asymmetry": 0.12, "isotope": "2H", "quadrupole_coupling_size_MHz": 0.252, "highest_NQR_line_MHz": 0.197}, "H7": {"Vzz_1e21_V_per_m2": 2.78, "asymmetry": 0.02, "isotope": "2H", "quadrupole_coupling_size_MHz": 0.192, "highest_NQR_line_MHz": 0.145}, "H8": {"Vzz_1e21_V_per_m2": 2.77, "asymmetry": 0.06, "isotope": "2H", "quadrupole_coupling_size_MHz": 0.191, "highest_NQR_line_MHz": 0.146}, "H9": {"Vzz_1e21_V_per_m2": 2.81, "asymmetry": 0.04, "isotope": "2H", "quadrupole_coupling_size_MHz": 0.194, "highest_NQR_line_MHz": 0.148}, "H10": {"Vzz_1e21_V_per_m2": 2.63, "asymmetry": 0.04, "isotope": "2H", "quadrupole_coupling_size_MHz": 0.181, "highest_NQR_line_MHz": 0.138}, "Cl1": {"Vzz_1e21_V_per_m2": 36.4, "asymmetry": 0.22, "Vzz_axis": "towards a neighbouring C", "isotope": "35Cl", "quadrupole_coupling_size_MHz": 72.0, "highest_NQR_line_MHz": 36.3}, "Cl2": {"Vzz_1e21_V_per_m2": 36.6, "asymmetry": 0.23, "Vzz_axis": "towards a neighbouring C", "isotope": "35Cl", "quadrupole_coupling_size_MHz": 72.4, "highest_NQR_line_MHz": 36.5}}}, "structure": {"cell": {"a": 5.947, "b": 10.595, "c": 12.365, "alpha": 108.86, "beta": 92.58, "gamma": 90.78}, "sites": [["Cs", "2i", 0.252, 0.4687, 0.1254], ["C", "2i", 0.2289, 0.0425, 0.9828], ["C", "2i", 0.21, 0.6124, 0.4448], ["C", "2i", 0.2315, 0.9269, 0.879], ["C", "2i", 0.2453, 0.014, 0.0899], ["C", "2i", 0.2417, 0.7995, 0.8825], ["C", "2i", 0.2551, 0.1266, 0.1902], ["C", "2i", 0.2566, 0.8848, 0.0939], ["C", "2i", 0.2579, 0.1625, 0.5456], ["C", "2i", 0.2572, 0.7701, 0.9903], ["C", "2i", 0.2702, 0.8605, 0.1998], ["C", "2i", 0.3885, 0.7226, 0.4922], ["C", "2i", 0.4221, 0.2792, 0.5841], ["O", "2i", 0.1841, 0.3475, 0.8607], ["O", "2i", 0.2158, 0.159, 0.9807], ["O", "2i", 0.275, 0.6546, -0.0076], ["O", "2i", 0.4001, 0.3721, 0.6725], ["N", "2i", 0.2614, 0.2211, 0.2703], ["N", "2i", 0.2791, 0.8421, 0.2872], ["H", "2i", 0.088, 0.6164, 0.5091], ["H", "2i", 0.1178, 0.624, 0.3703], ["H", "2i", 0.1207, 0.1752, 0.6034], ["H", "2i", 0.1917, 0.1493, 0.4585], ["H", "2i", 0.2015, 0.2588, 0.8657], ["H", "2i", 0.2504, 0.3475, 0.7899], ["H", "2i", 0.2836, 0.5138, 0.4195], ["H", "2i", 0.3147, 0.8211, 0.5125], ["H", "2i", 0.3474, 0.0718, 0.5418], ["H", "2i", 0.4664, 0.7203, 0.5736], ["Cl", "2i", 0.2265, 0.9627, 0.7536], ["Cl", "2i", 0.2422, 0.6634, 0.7618]], "relaxed_in": "r²SCAN+rVV10", "starting_structure": "a measured one from the Crystallography Open Database"}, "ground_state": {"method": "r²SCAN+rVV10", "program": "dft", "energy_above_hull_meV_per_atom": 339, "magnetic_order": "none"}, "notes_on_the_results": {"notes": ["By Löwdin's projections, Cl1's p orbital along the axis of Vzz holds 1.25 electrons, and the two across it 1.92 each on average; Cl2's p orbital along the axis of Vzz holds 1.24 electrons, and the two across it 1.89 each on average. These counts move charge from anions to cations, so they compare only between sites with like neighbours, and to about 0.03 electron. In our tests such counts followed large changes of a gradient, but not always those of about 10%.", "Where the asymmetry is near 1, Vzz's sign and axis say little.", "The remaining notes are on the crystal's structure and ground state.", "At its size, the gap in r²SCAN+rVV10 is typically 20 to 40% too narrow, by our tests, and can be under half the real one."]}, "run_times": {"this_property": ["r²SCAN+rVV10 single point with electric field gradients (62 atoms, 60 k-points): 34 s on 16 vCPUs (AMD EPYC).", "r²SCAN+rVV10 single point (62 atoms, 60 k-points): 56 s on 16 vCPUs (AMD EPYC).", "Together these used 24 vCPU-minutes."]}}